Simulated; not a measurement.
{"formula": "YTiO3", "space_group": "Pnma", "property": "the optical frequencies, with the atoms that move in each", "method": {"name": "lattice dynamics at Γ, starting from the crystal as relaxed in r²SCAN+rVV10", "program": "our DFT code", "run_in": "r²SCAN+rVV10", "as_run": ["Our DFT code calculated the vibrations at Γ from displacements in r²SCAN+rVV10, for the relaxed crystal, in its magnetic order."], "in_general": "The harmonic frequencies at the zone centre of the primitive cell are calculated in the ground state's own method and magnetic order, for a metal or an insulator. They leave out the longitudinal shift, anharmonicity and the rest of the zone, so they can't show that a crystal is stable. Against 15 or more crystals' measurements, r²SCAN's and HSE06's highest frequency was typically 2 or 3% off, more if soft. Our DFT code gives the force constants, or VASP the forces on displaced atoms, from which our own scripts take them. The scripts impose the crystal's symmetry and the acoustic sum rule, and find the modes."}, "notes": ["Our DFT code calculated the vibrations at Γ from displacements in r²SCAN+rVV10, for the relaxed crystal, in its magnetic order."], "values": {"lowest_optical_vibration_at_Γ_in_cm⁻¹": 109, "highest_vibration_at_Γ_without_the_longitudinal_shift_in_cm⁻¹": 616}, "structure": {"cell": {"a": 5.701, "b": 7.571, "c": 5.288}, "sites": [["Y", "4c", 0.0755, 0.25, 0.4758], ["Ti", "4a", 0, 0, 0], ["O", "4c", 0.4569, 0.25, 0.6226], ["O", "8d", 0.1927, 0.5571, 0.6897]], "relaxed_in": "r²SCAN+rVV10", "starting_structure": "a measured one from the Crystallography Open Database"}, "notes_on_the_results": {"notes": ["Optical vibrations at Γ in cm⁻¹, each with the element that has the largest share of its kinetic energy: 109 (77% Y), 137 (74% Y), 141 (92% Y), 148 (91% Y), 151 (73% Y), 160 (94% Y), 169 (78% Y), 172 (88% Y), 179 (48% O), 183 (45% Ti), 199 (73% Ti), 208 (45% Y), 217 (96% Y), 227 (88% Ti), 238 (45% Y), 265 (68% Ti), 269 (84% O), 280 (86% O), 286 (62% O), 302 (89% O), 307 (70% Ti), 309 (96% O), 312 (96% O), 320 (98% O), 320 (84% Ti), 325 (65% O), 327 (98% O), 335 (93% O), 339 (68% Ti), 343 (68% O), 357 (49% Ti), 359 (51% O), 367 (53% Ti), 370 (82% O), 372 (54% Ti), 408 (75% O), 410 (98% O), 413 (97% O), 420 (74% Ti), 441 (85% O), 451 (99% O), 453 (100% O), 483 (99% O), 487 (89% O), 490 (98% O), 499 (89% O), 505 (97% O), 511 (100% O), 512 (87% O), 517 (100% O), 525 (92% O), 532 (94% O), 536 (89% O), 538 (100% O), 546 (78% O), 557 (100% O), 616 (97% O). In a polar crystal these are the transverse frequencies.", "Each element's frequency in cm⁻¹, if one of its atoms moved in every primitive cell, all in step, with the other atoms held, as a root mean square over sites and directions: Y 192, Ti 317 and O 420. The root mean square of all the frequencies at Γ, with the three acoustic ones as zero, is 365 cm⁻¹."]}, "run_times": {"this_calculation": ["Our DFT code, r²SCAN+rVV10 finite-difference Γ-point phonons with their ground state (20 atoms, 180 k-points, spin-polarised): 10 min on 16 vCPUs (AMD EPYC)."]}}